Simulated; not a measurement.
{"material": "Yb on BeTe(001)", "family": "semiconductors under one contact", "design": {"semiconductor": "BeTe", "face": "(001)", "contact": "Yb"}, "name": "Yb on BeTe(001)", "semiconductor": "BeTe", "semiconductor_face": "(001)", "contact": "Yb", "contact_structure": "fcc", "contact_space_group": "Fm-3m", "spin": "none, so any magnetic order is left out", "terminating_element": null, "segregated_element": null, "method": "Periodic cells of alternating semiconductor and contact, each with two interfaces and its own orientation of the contact, which takes the strain. The learned potential PET-MAD chose each cell's endings and arrangement. Our DFT code then relaxed all but the semiconductor's middle in r²SCAN (PAW, 480 eV). A barrier joins r²SCAN's Fermi level to the bulk's HSE06 band edges through the electrostatic potential in that middle, with spin–orbit coupling in the valence edge. It and the interface energy are means of the cell's two interfaces. The interface energy is against the bulk semiconductor and the strained contact, whose strain energy is r²SCAN's, at the chemical potentials given, which are in the middle of any range that is left free, and against the pure element for any added atoms. What any stress in that crystal adds to their difference is taken out. The comparison with measurements doesn't test that strain energy. The interface energy with no reservoir has each cell at the potentials that favour it least, of those that the two crystals allow. A relaxation has settled once its forces are under 0.12 eV/Å and the next step promises under 0.03 eV, or once they are under 0.35 eV/Å and two steps have gained under 0.03 eV.", "check_against_measurements": {"summary": "The calculated electron barriers were compared with 84 published values, for cleanly laid metals and a few silicides on 16 semiconductors, and their difference between two semiconductors under one contact was 0.42 eV off (root mean square), or 0.38 eV without two partly finished cases. Diamond, SiC, GaN and ZnO were then set aside, as their barriers had been 0.6 to 1.2 eV off in separate checks of changing the contact, and on the other eleven it was 0.30 eV off, against 0.58 eV for predicting none, with barriers that were 0.16 eV too low on average, and nearly 0.4 eV on ZnS, ZnTe and CdTe. The difference between two contacts on one III–V crystal was worse than predicting none, and so was that between two nitrides or other such compounds on Si or Ge. On Ge, counting a later comparison, six of the seven contacts that were calculated under 0.35 eV measure 0.49 to 0.60. The ordered alloys, InAs, GaSb, AlSb, AlP, BP, BAs, BeTe, CdSe, the polar faces of CdS, compound contacts on any of these but Si and Ge, hole barriers, interface energies and the effect of changing the face are unchecked.", "properties": {"electron barrier": {"bar": "missed, with an error in a change of 0.42 eV, against a bar of 0.40 and 1.50 for predicting no change, once two partly finished cases are counted", "least_change_taken_as_resolved": "0.45 eV"}}, "failed": {"a barrier's change between two contacts on one III–V crystal": "an error in a change of 0.22 eV, against a bar of 0.40 and 0.17 for predicting no change", "a barrier's change between two nitrides or other such compounds on Si or Ge": "an error in a change of 0.36 eV, against a bar of 0.40 and 0.26 for predicting no change"}}, "notes": ["every interface is clean and at 0 K; the search lets the outer 3 to 4 Å of each crystal mix, which for a reactive metal can take up most or all of the contact, as that may be only 11 Å thick", "the search is short and can miss the lowest arrangement, and the barriers have no image lowering or band bending", "the k-mesh is shifted to leave out the zone's centre, so states at a band's very edge aren't sampled; a negative barrier means that the Fermi level lies in the band, and its size is rough", "VASP supplied the band edges' small steps from the k-mesh to the true extrema, and the spin–orbit shift"], "caution": "Some of these results are doubtful; see the notes after them.", "electron_barrier_eV": 0.67, "hole_barrier_eV": 1.74, "hse06_band_gap_eV": 2.41, "interface_energy_J_per_m2": -2.15, "interface_energy_with_no_reservoir_J_per_m2": -1.69, "values_are": "means over the cells", "cells_without_a_result": 0, "barrier_standard_error_eV": 0.14, "barrier_standard_error_is": "from the 0.14 eV by which such a contact's cells usually scatter", "chemical_potentials_against_the_elements_eV": {"Be": -0.47, "Te": -0.47, "Yb": 0.0}, "cells": [{"contact_face": "(100)", "contact_strains_percent": [-2.6, -2.6], "area_angstrom2": 64.1, "formula": "Be32Te40Yb23", "electron_barrier_eV": 0.67, "hole_barrier_eV": 1.74, "interface_energy_J_per_m2": -2.15, "k_mesh": [4, 4, 1], "largest_force_eV_per_angstrom": 0.053, "relaxation_settled": true, "thickest_mixed_layer_angstrom": 2.3, "contact_atoms": 23, "contact_atoms_over_3.6_angstrom_from_the_semiconductors": 5, "structure_from_the_learned_potential": {"lattice_angstrom": [[8.005, 0.0, 0.0], [0.0, 8.005, 0.0], [1.614, -3.165, 40.218]], "species": ["Yb", "Yb", "Yb", "Yb", "Yb", "Te", "Te", "Yb", "Yb", "Yb", "Yb", "Te", "Te", "Te", "Te", "Be", "Be", "Be", "Be", "Te", "Te", "Te", "Te", "Be", "Be", "Be", "Be", "Te", "Te", "Te", "Te", "Be", "Be", "Be", "Be", "Te", "Te", "Te", "Te", "Be", "Be", "Be", "Be", "Te", "Te", "Te", "Te", "Be", "Be", "Be", "Be", "Te", "Te", "Te", "Te", "Be", "Be", "Be", "Be", "Te", "Te", "Te", "Te", "Be", "Be", "Be", "Be", "Te", "Te", "Te", "Te", "Be", "Be", "Be", "Be", "Te", "Te", "Te", "Te", "Yb", "Yb", "Yb", "Yb", "Te", "Te", "Yb", "Yb", "Yb", "Yb", "Yb", "Yb", "Yb", "Yb", "Yb", "Yb"], "cartesian_positions_angstrom": [[6.013, 4.001, -17.251], [1.235, 5.593, -16.973], [2.755, 2.425, -16.978], [4.334, 7.219, -16.824], [7.663, 0.788, -16.809], [5.236, 1.914, -15.022], [6.75, 6.105, -15.024], [2.005, 8.003, -13.473], [2.003, 3.999, -13.349], [6.009, 4.004, -12.732], [6.006, 8.009, -12.612], [3.943, 5.998, -11.427], [0.068, 2.01, -11.424], [3.897, 2.009, -11.364], [0.112, 6.002, -11.365], [5.978, 2.013, -9.916], [6.032, 5.992, -9.916], [2.002, 2.006, -9.823], [2.006, 6.0, -9.825], [6.007, 8.004, -8.542], [6.007, 4.002, -8.526], [2.005, 8.004, -8.475], [2.005, 4.003, -8.462], [8.004, -0.002, -7.07], [4.008, 0.003, -7.07], [8.003, 4.005, -7.06], [4.008, 4.002, -7.061], [4.011, 6.005, -5.675], [4.013, 1.999, -5.672], [-0.008, 6.005, -5.672], [-0.006, 1.999, -5.675], [6.004, 2.001, -4.245], [6.004, 6.004, -4.245], [2.001, 2.001, -4.245], [2.001, 6.004, -4.245], [6.004, 4.002, -2.83], [6.004, 8.005, -2.83], [2.001, 4.002, -2.83], [2.001, 8.005, -2.83], [0.0, 0.0, -1.415], [0.0, 4.002, -1.415], [4.002, 0.0, -1.415], [4.002, 4.002, -1.415], [0.0, 2.001, 0.0], [0.0, 6.004, 0.0], [4.002, 2.001, 0.0], [4.002, 6.004, 0.0], [2.001, 6.004, 1.415], [2.001, 2.001, 1.415], [6.004, 6.004, 1.415], [6.004, 2.001, 1.415], [2.001, 8.005, 2.83], [2.001, 4.002, 2.83], [6.004, 8.005, 2.83], [6.004, 4.002, 2.83], [4.002, 4.002, 4.245], [4.002, 0.0, 4.245], [8.005, 4.002, 4.245], [8.005, 0.0, 4.245], [4.0, 5.993, 5.672], [4.0, 2.008, 5.673], [-0.0, 5.994, 5.674], [-0.0, 2.01, 5.67], [6.004, 2.006, 7.061], [6.0, 5.999, 7.063], [1.996, 2.006, 7.068], [2.0, 5.998, 7.07], [6.002, 0.0, 8.459], [1.996, -0.0, 8.47], [6.003, 3.999, 8.527], [1.997, 3.999, 8.542], [4.002, 0.002, 9.816], [7.997, 8.004, 9.824], [4.012, 4.03, 9.914], [7.991, 3.974, 9.922], [4.006, 6.111, 11.351], [-0.006, 1.886, 11.371], [7.995, 6.064, 11.419], [4.007, 1.931, 11.42], [2.003, 4.0, 12.602], [5.999, 3.994, 12.723], [6.003, 7.983, 13.353], [2.012, 7.994, 13.482], [3.909, 4.817, 15.007], [0.097, 3.304, 15.024], [2.802, 2.385, 16.804], [1.224, 5.706, 16.83], [7.594, 0.813, 16.966], [4.418, 7.288, 16.993], [6.002, 4.067, 17.245], [5.191, 1.66, 20.113], [2.014, 0.034, 20.036], [6.824, 6.434, 20.111], [3.595, 4.865, 20.192], [0.447, 3.262, 20.101]]}, "structure_relaxed_in_r2scan": {"lattice_angstrom": [[8.005, 0.0, 0.0], [0.0, 8.005, 0.0], [1.622, -3.162, 39.463]], "species": ["Yb", "Yb", "Yb", "Yb", "Yb", "Te", "Te", "Yb", "Yb", "Yb", "Yb", "Te", "Te", "Te", "Te", "Be", "Be", "Be", "Be", "Te", "Te", "Te", "Te", "Be", "Be", "Be", "Be", "Te", "Te", "Te", "Te", "Be", "Be", "Be", "Be", "Te", "Te", "Te", "Te", "Be", "Be", "Be", "Be", "Te", "Te", "Te", "Te", "Be", "Be", "Be", "Be", "Te", "Te", "Te", "Te", "Be", "Be", "Be", "Be", "Te", "Te", "Te", "Te", "Be", "Be", "Be", "Be", "Te", "Te", "Te", "Te", "Be", "Be", "Be", "Be", "Te", "Te", "Te", "Te", "Yb", "Yb", "Yb", "Yb", "Te", "Te", "Yb", "Yb", "Yb", "Yb", "Yb", "Yb", "Yb", "Yb", "Yb", "Yb"], "cartesian_positions_angstrom": [[5.995, 4.0, -17.029], [1.213, 5.588, -16.824], [2.77, 2.425, -16.843], [4.339, 7.213, -16.737], [7.652, 0.798, -16.704], [5.217, 1.858, -14.937], [6.755, 6.154, -14.946], [2.013, 8.007, -13.542], [2.01, 3.995, -13.358], [6.01, 4.002, -12.794], [6.008, 8.008, -12.61], [3.988, 5.993, -11.476], [0.022, 2.014, -11.469], [3.908, 2.01, -11.406], [0.103, 5.996, -11.414], [5.979, 2.015, -9.958], [6.036, 5.99, -9.963], [1.983, 2.008, -9.906], [2.026, 5.998, -9.911], [6.006, 8.004, -8.541], [6.005, 4.004, -8.527], [2.003, 8.004, -8.513], [2.003, 4.004, -8.498], [8.007, -0.004, -7.098], [4.004, 0.003, -7.098], [8.006, 4.006, -7.089], [4.004, 4.0, -7.089], [4.005, 6.005, -5.673], [4.009, 2.0, -5.67], [-0.006, 6.006, -5.669], [-0.002, 2.0, -5.674], [6.004, 2.001, -4.245], [6.004, 6.004, -4.245], [2.001, 2.001, -4.245], [2.001, 6.004, -4.245], [6.004, 4.002, -2.83], [6.004, 8.005, -2.83], [2.001, 4.002, -2.83], [2.001, 8.005, -2.83], [0.0, 0.0, -1.415], [0.0, 4.002, -1.415], [4.002, 0.0, -1.415], [4.002, 4.002, -1.415], [0.0, 2.001, 0.0], [0.0, 6.004, 0.0], [4.002, 2.001, 0.0], [4.002, 6.004, 0.0], [2.001, 6.004, 1.415], [2.001, 2.001, 1.415], [6.004, 6.004, 1.415], [6.004, 2.001, 1.415], [2.001, 8.005, 2.83], [2.001, 4.002, 2.83], [6.004, 8.005, 2.83], [6.004, 4.002, 2.83], [4.002, 4.002, 4.245], [4.002, 0.0, 4.245], [8.005, 4.002, 4.245], [8.005, 0.0, 4.245], [3.999, 5.998, 5.676], [3.999, 2.004, 5.68], [0.001, 6.002, 5.678], [0.001, 2.007, 5.675], [6.006, 2.001, 7.1], [6.001, 6.003, 7.098], [1.997, 2.001, 7.109], [2.003, 6.003, 7.109], [6.005, -0.001, 8.515], [2.0, -0.0, 8.529], [6.004, 4.003, 8.542], [2.001, 4.002, 8.556], [4.009, 0.017, 9.927], [7.999, 7.982, 9.934], [4.016, 4.03, 9.98], [7.991, 3.97, 9.983], [4.009, 6.1, 11.436], [-0.009, 1.901, 11.441], [7.997, 6.016, 11.501], [4.022, 1.981, 11.49], [2.001, 3.993, 12.654], [5.997, 4.004, 12.83], [6.014, 7.997, 13.415], [2.01, 8.003, 13.594], [3.842, 4.805, 14.987], [0.129, 3.252, 14.996], [2.793, 2.382, 16.802], [1.2, 5.687, 16.779], [7.588, 0.817, 16.921], [4.415, 7.25, 16.915], [5.992, 4.033, 17.08], [5.191, 1.653, 19.782], [2.009, 0.027, 19.746], [6.817, 6.419, 19.762], [3.586, 4.855, 19.833], [0.443, 3.265, 19.78]]}}], "notes_on_the_results": {"notes": ["in cell 1 the two interfaces together are rich in the semiconductor's anions, as the search could choose among a face's endings and add atoms; a real contact with fewer to draw on could have another barrier", "Yb's 4f shell is in the valence; the metal's lattice, and so the strain energy that the interface energy rests on, depends on how that shell is treated", "a thin film of so reactive a metal may not keep the strain whose energy is taken out of the interface energy, and that strain energy is worth under 0.01 J/m², or under 1% of the interface energy", "in its cell the two crystals have mixed, so the interface isn't abrupt: the barrier there is that of the mixed layer found, and not of the contact's own crystal and face, and the interface energy includes the heat of that reaction, as far as this thin cell and short search let it go", "the search could add or remove atoms at the chemical potentials given, as if from a reservoir, and the interface energy includes what that gained; had the two crystals been their only source, with pure elements left over, the same cells would give −1.69 J/m², or less if those elements reacted in turn", "the learned potential has this contact's own cell up to 9% from r²SCAN's, so its choice of cells is less sure"]}, "run_times": ["structure search with the learned potential PET-MAD, 2 runs (95 to 140 atoms): 573 to 575 s each on 16 vCPUs (AMD EPYC).", "r²SCAN relaxation in our DFT code (95 atoms): 746 s on 16 vCPUs (AMD EPYC).", "r²SCAN single point in our DFT code (95 atoms): 715 s on 16 vCPUs (AMD EPYC).", "r²SCAN relaxation of the bulk contact, strained and unstrained, in our DFT code (1 atoms): 27 s on 4 vCPUs (AMD EPYC)."]}